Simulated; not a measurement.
{"formula": "LuCl3", "space_group": "C2/m", "property": "relaxed structure and formation energy", "method": {"name": "r²SCAN+rVV10", "program": "dft", "known_error": "On layered crystals in our tests, it missed measured formation enthalpies by 0.08 eV per atom and volumes by 1.9% on average. Its competing phases and elements may have used any of our builds. Put on one zero, their energies agreed within 0.13 meV per atom in nine of ten, but about one magnetic run in fifty ended in another state."}, "notes": ["A learned potential took the relaxation's first steps, and DFT finished it. No distortion of lower symmetry was looked for, except any that an order of spins or orbitals brings, so the crystal may be unstable against one.", "The hull is built from a list of measured and predicted phases of these elements, in the same method. Most of those were relaxed by a learned potential and then loosely by DFT, which in a few left the potential's cell as it was.", "A label such as Cl1 counts that element's sites, in the structure's order.", "The gap of a halide in r²SCAN+rVV10 is typically 25 to 35% too narrow, by our tests."], "caution": "Some of these results are doubtful; see the notes after them.", "structure": {"cell": {"a": 6.645, "b": 11.477, "c": 6.317, "beta": 110.34}, "sites": [["Lu", "4g", 0, 0.1664, 0], ["Cl", "4i", 0.2217, 0, 0.2489], ["Cl", "8j", 0.2422, 0.1775, 0.7571]], "relaxed_in": "r²SCAN+rVV10", "before_relaxation": {"source": "a calculated one from the Alexandria database", "space_group": "C2/m", "cell": {"a": 6.778, "b": 11.746, "c": 7.077, "beta": 108.78}, "sites": [["Lu", "4g", 0, 0.1663, 0], ["Cl", "4i", 0.2025, 0, 0.2198], ["Cl", "8j", 0.2413, 0.1853, 0.7812]]}}, "values": {"formation_energy_eV_per_atom": -2.621, "energy_above_hull_meV_per_atom": 0, "cohesive_energy_eV_per_atom": 4.75, "band_gap_eV": 5.19, "gap_is_direct": false, "least_direct_gap_eV": 5.29, "density_g_per_cm3": 4.14, "volume_Å3_per_atom": 28.23, "magnetic_order": "none", "dimensions_of_bonding": 2, "is_polar": false, "nearest_neighbours_Å": {"Lu–Cl": 2.58}, "neighbours": {"Lu": "6 Cl at 2.58 Å [LuCl₆ octahedron, angles 84 to 93°]", "Cl1": "2 Lu at 2.58 Å (95° apart)", "Cl2": "2 Lu at 2.58 Å (96° apart)"}, "shortest_distances_of_other_pairs_Å": {"Lu–Lu": 3.82}, "lowest_mixture_of_other_formulas": [{"formula": "Lu7Cl12", "space_group": "R-3", "share_of_atoms": 0.679, "formation_energy_eV_per_atom": -2.115, "structure_is_by_analogy": true}, {"formula": "Cl2", "space_group": "Cmce", "share_of_atoms": 0.321, "formation_energy_eV_per_atom": -0.207, "structure_is_from": "the Materials Project"}], "energy_above_that_mixture_meV_per_atom": -1119}, "measured": ["Measured: density 3.98 g/cm³ (monoclinic, 298 K, X-ray density).", "Measured: density 3.98 g/cm³ (given as specific gravity).", "Measured: density 3.98 g/cm³.", "Measured: formation enthalpy -226 kcal/mol (298 K, critical evaluation of experiments).", "Measured: formation enthalpy -227.9 kcal/mol (298 K).", "Measured: formation enthalpy -226 kcal/mol, or -2.45 eV/atom (298 K, critical evaluation of experiments)."], "notes_on_the_results": {"notes": ["Through its 6 Cl, Lu shares edges with 3 Lu.", "The strongest bonds, judged by their lengths, form layers, and the shortest contact between those is Cl–Cl at 3.68 Å.", "The formation energy is relative to hcp Lu (ferromagnetic in r²SCAN+rVV10, unlike the real metal; the moments lower that metal by about 25 meV per Lu atom) and Cl₂ molecules.", "Another structure of this formula, one built by analogy with a form of ScCl₃, in space group R-3, is level with the crystal, and has nearly the same volume.", "No moments survive from a start with parallel spins.", "The band gap is indirect, from Γ to the zone-boundary point k = (0, 1, 0). The least direct gap lies at the zone-boundary point k = (0, 1, 0). Here k is in the reciprocal axes of the conventional cell."]}, "run_times": {"relaxation_and_ground_state": ["The learned potential PET-MAD, first guess at the structure, which DFT may not use (8 atoms): 15 s on 4 vCPUs (AMD EPYC).", "r²SCAN+rVV10 single point (8 atoms, 36 k-points, spin-polarised): 18 s on 4 vCPUs (Intel Xeon).", "r²SCAN+rVV10 relaxation (8 atoms, 36 k-points, 7 steps): 21 s on 4 vCPUs (Intel Xeon).", "r²SCAN+rVV10 relaxation (8 atoms, 192 k-points, 2 steps): 12 s on 16 vCPUs (Intel Xeon).", "r²SCAN+rVV10 single point with band energies (8 atoms, 36 k-points, bands at 118 k-points): 8 s on 16 vCPUs (Intel Xeon).", "r²SCAN+rVV10 single point with band energies, 2 runs (8 atoms, 36 k-points): 11 s (bands at 19 k-points) and 12 s (bands at 22 k-points) on 4 vCPUs (Intel Xeon).", "Together these used 10 vCPU-minutes."]}}